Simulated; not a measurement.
{"formula": "V6CrPt", "space_group": "Amm2", "property": "orbital make-up of the electronic states", "method": {"name": "r²SCAN, with Löwdin's projections of the states", "program": "our DFT code", "known_error": "In our tests on 61 crystals, our DFT code and VASP agreed within 0.05 eV on a centre and 1 point on a share nine times in ten, but another choice of orbitals often changes a share by 10 to 60% of itself, and typically moves a centre by 0.1 eV, or by 0.3 for an early metal's d and 0.7 for a metal's p."}, "notes": ["Our DFT code projects the states on free atoms' orbitals, made orthogonal by Löwdin's method, and our own script averages over energy, so counts and shares are approximate.", "A shell's centre is the mean energy of the middle 80% of its filled states, over all its element's atoms, and its marks are the means around their 10% and 90% points. Its count includes its share of the bonds, so a formally empty shell has one too.", "Energies are from the Fermi level, and states are counted down to −12 eV, or −17 for V 3d and Cr 3d. A shell may have gaps between its marks, so its centre is a mean and needn't be a level. Weight in a distant band can pull a mark far out, and the centre too.", "Densities of states are of both spins, and are converged to about 5%, except beside narrow peaks and in dips. Those at the Fermi level are averaged over about 0.1 eV, so beside a steep edge they take in its tail.", "The rest of the states lies in shells that aren't named, such as most elements' outer s, or in no orbital, as between the atoms. Most metals' empty p shells aren't projected on, so their neighbours' counts and shares take in part of that weight.", "These states are calculated without spin–orbit coupling, which would split Pt 5d.", "The remaining notes are on the crystal's structure and ground state.", "r²SCAN puts the magnetic metals Cr, Fe and Co too low in energy beside many of their compounds, so one that has been made can seem unstable, most of all where that element is among its competing phases.", "r²SCAN can give a metal moments that are too large, or that the real one lacks, and can choose the wrong order."], "values": {"filled_shells": {"V 3d": {"electrons_per_atom": 4.0, "centre_eV": -1.57, "lower_mark_eV": -3.6, "upper_mark_eV": -0.4}, "Cr 3d": {"electrons_per_atom": 5.2, "centre_eV": -1.82, "lower_mark_eV": -3.8, "upper_mark_eV": -0.5}, "Pt 5d": {"electrons_per_atom": 8.8, "centre_eV": -4.72, "lower_mark_eV": -5.6, "upper_mark_eV": -2.4}}, "states_at_the_fermi_level_per_eV_per_atom": 0.7, "mean_states_per_eV_per_atom_in_ranges_from_the_fermi_level": {"−1.5 to 0 eV": 1.44, "−0.3 to 0 eV": 0.79, "0 to 0.3 eV": 0.77, "0 to 1.5 eV": 0.9}, "shares_at_the_fermi_level_percent": {"V 3d": 69, "Cr 3d": 12, "Pt 5d": 5, "the rest": 14}, "states_at_the_fermi_level_per_eV_per_atom_of_its_element": {"V 3d": 0.64, "Cr 3d": 0.68, "Pt 5d": 0.27}}, "structure": {"cell": {"a": 3.001, "b": 8.426, "c": 8.381}, "sites": [["V", "2a", 0, 0, 0], ["V", "2b", 0.5, 0, 0.2435], ["V", "4d", 0, 0.2436, 0.2425], ["V", "4e", 0.5, 0.2471, 0.4926], ["Cr", "2a", 0, 0, 0.4825], ["Pt", "2b", 0.5, 0, 0.7444]], "relaxed_in": "r²SCAN", "starting_structure": "a calculated one from the Alexandria database"}, "ground_state": {"method": "r²SCAN", "program": "our DFT code", "energy_above_hull_meV_per_atom": 82, "magnetic_order": "ferrimagnetic", "kind_of_order_is_decided_in_this_method": false}, "notes_on_the_results": {"notes": ["Within 1.5 eV of the Fermi level the density of states, per eV and atom and averaged over about 0.1 eV, is highest (1.80) at −1.00 eV. It stays above half of that from −2.08 to −0.23 eV, which reaches beyond those 1.5 eV. Within 1.5 eV of the Fermi level it is lowest (0.70) at the Fermi level."]}, "run_times": {"this_property": ["Our DFT code, r²SCAN single point with density of states (8 atoms, 432 k-points, 2,662-point k-mesh for the density of states, spin-polarised): 98 s on 16 vCPUs (AMD EPYC)."]}}